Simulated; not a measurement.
{"formula": "Sr3Pt2Au", "space_group": "Cmmm", "property": "Mössbauer parameters", "of": {"nucleus": "197Au"}, "method": {"name": "r²SCAN", "program": "dft", "known_error": "Those of linear gold(I) were 11 to 38% too small, and those of square-planar gold(III) up to 1.9 mm/s off, most of all where the measured one is near zero."}, "notes": ["Spin–orbit coupling is left out, which can move the gradients at and beside Pt and Au. In our tests it moved some heavy elements' by next to nothing, and Bi's in Bi₂Se₃ by over half.", "The line was fitted to shifts from −1.47 to +2.45 mm/s, so one outside that range may be further off."], "structure": {"cell": {"a": 5.253, "b": 15.669, "c": 3.714}, "sites": [["Sr", "2a", 0, 0, 0], ["Sr", "4i", 0, 0.327, 0], ["Pt", "4j", 0, 0.1628, 0.5], ["Au", "2c", 0.5, 0, 0.5]], "relaxed_in": "r²SCAN", "starting_structure": "a calculated one from the Alexandria database"}, "values": {"sites": {"Au": {"isomer_shift_mm_per_s": null, "quadrupole_splitting_mm_per_s": 0.22, "Vzz_1e21_V_per_m2": 1.99, "asymmetry": 0.5, "Vzz_axis": "along a"}}}, "ground_state": {"method": "r²SCAN", "program": "dft", "energy_above_hull_meV_per_atom": 73, "magnetic_order": "none"}, "notes_on_the_results": {"notes": ["The parameters are for atoms at rest. Velocities are for the γ ray of 77.3 keV. The splitting has the sign of eQVzz, for the ground level's tabulated quadrupole moment Q of +547 mb (Stone, IAEA, INDC(NDS)-0833, 2021).", "At Au the isomer shift comes out as +7.41 mm/s.", "At Au, a coarser mesh of k-points changes the quadrupole splitting by 0.05 mm/s.", "By Löwdin's projections in the DFT code, Au's d orbitals hold 9.71 electrons, and dxy + dx²−y² − (dxz + dyz)/2 − dz² is 0.00, with z along the axis of Vzz. These counts move charge from anions to cations, so they compare only between sites with like neighbours, and to about 0.03 electron. A positive imbalance makes Vzz more positive, but uneven p orbitals, which aren't counted, often outweigh it.", "The isomer shift is against a source in Pt, from the density at the nucleus by a straight line that is fitted to the measured shifts of 12 sites. It misses those by nearly a fifth of their range, so the shift isn't given as a value."]}, "run_times": {"this_property": ["r²SCAN single point with electric field gradients (6 atoms, 2,688 k-points): 94 s on 4 vCPUs (Intel Xeon).", "r²SCAN single point with electric field gradients on a coarser k-mesh as a check (6 atoms, 1,188 k-points): 74 s on 4 vCPUs (Intel Xeon).", "r²SCAN single point (6 atoms, 560 k-points): 23 s on 4 vCPUs (AMD EPYC).", "Together these used 13 vCPU-minutes."]}}